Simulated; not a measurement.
{"formula": "C16H18N2", "space_group": "P-1", "property": "band gap", "method": {"name": "HSE06, without phonons or spin–orbit coupling, but for the values that name the coupling", "program": "dft", "known_error": ""}, "notes": ["HSE06's band edges were sought on its k-mesh, at points where the ground state's bands lie at or near their edges, and where its own levels pointed to a narrower gap. So a place that symmetry doesn't fix is usually taken from those bands, and is only rough.", "Coordinates of k are in the reciprocal axes of the conventional cell."], "structure": {"cell": {"a": 6.814, "b": 6.96, "c": 7.226, "alpha": 67.26, "beta": 74.44, "gamma": 79.53}, "sites": [["C", "2i", 0.058, 0.3692, 0.2396], ["C", "2i", 0.0816, 0.1874, 0.1917], ["C", "2i", 0.0809, 0.9361, 0.7366], ["C", "2i", 0.1283, 0.5802, 0.6414], ["C", "2i", 0.2317, 0.5032, 0.1671], ["C", "2i", 0.2659, 0.8854, 0.6166], ["C", "2i", 0.2799, 0.1262, 0.0688], ["C", "2i", 0.289, 0.7052, 0.5681], ["H", "2i", 0.0664, 0.077, 0.7714], ["H", "2i", 0.1461, 0.4399, 0.6045], ["H", "2i", 0.188, 0.6406, 0.2113], ["H", "2i", 0.271, -0.015, 0.0416], ["H", "2i", 0.2848, 0.5551, 0], ["H", "2i", 0.3241, 0.2498, 0.9194], ["H", "2i", 0.3626, 0.4156, 0.2334], ["H", "2i", 0.4038, 0.0965, 0.1489], ["H", "2i", 0.4312, 0.6679, 0.4723], ["N", "2i", 0.4163, 0.025, 0.5525]], "relaxed_in": "r²SCAN+rVV10", "starting_structure": "a measured one from the Crystallography Open Database"}, "values": {"band_gap_eV": 2.7, "gap_type": "indirect", "valence_top_at": "zone-boundary point k = (0.5, 0.5, 0)", "conduction_bottom_at": "Γ", "least_direct_gap_eV": 2.8, "least_direct_gap_at": "near k = (0.39, −0.24, 0.19)", "band_gap_with_spin_orbit_eV": 2.7}, "ground_state": {"method": "r²SCAN+rVV10", "program": "dft", "energy_above_hull_meV_per_atom": 156, "band_gap_eV": 2.03, "magnetic_order": "none"}, "notes_on_the_results": {"notes": ["Spin–orbit coupling doesn't change the gap in r²SCAN on this structure, and so is taken not to change HSE06's.", "The remaining notes are on the crystal's structure and ground state.", "Its volume ends 9% smaller and its cell's c ends 6% shorter than in the measured structure from which it began. The calculation leaves out thermal and zero-point expansion."]}, "run_times": {"this_property": ["HSE06 single point with band energies (36 atoms, 36 k-points, bands at 9 k-points): 24 s on 16 vCPUs (AMD EPYC).", "r²SCAN single point, 2 runs (36 atoms): 4 s (36 k-points) and 11 s (144 k-points) on 16 vCPUs (AMD EPYC).", "r²SCAN single point with band energies, 3 runs (36 atoms, 36 k-points): from 4 s (bands at 51 k-points) to 11 s (bands at 155 k-points) on 16 vCPUs (AMD EPYC), summing to 24 s.", "r²SCAN+SOC single point with band energies (36 atoms, 36 k-points, with a search for the band edges over many further k-points): 13 s on 16 vCPUs (AMD EPYC).", "Together these used 20 vCPU-minutes.", "Of these, the runs added for a study of the band edges with spin–orbit coupling (methods run: r²SCAN, r²SCAN+SOC) used 14 vCPU-minutes.", "A calculation may also rest on runs that weren't added for it."]}}